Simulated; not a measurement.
{"formula": "Ti3VC2Sb2", "space_group": "P3m1", "property": "Bader charges", "method": {"name": "r²SCAN, with Bader's analysis of the density", "program": "our DFT code", "known_error": "In our tests on over 100 crystals, our DFT code's and VASP's mean charges of an element differed by 0.01 e in the median, and by about 0.3 e at most, in perchlorates, where our DFT code's match a calculation with all the electrons."}, "notes": ["Sites are numbered by element in the order of the structure's list, and are given only where an element's atoms differ by 0.05 e or more.", "A Bader charge is not an oxidation state: in a salt it's usually smaller, and in an alloy it also counts how the atoms share the space.", "Our own script averages the atoms' charges, and gives any maximum of the density on a bond between two like atoms of a non-metal or metalloid to those atoms.", "Electrons between the atoms, as in an electride, count as an atom's unless the density has a maximum there.", "The values leave out spin–orbit coupling."], "structure": {"cell": {"a": 3.234, "c": 12.841}, "sites": [["Ti", "1a", 0, 0, 0], ["Ti", "1a", 0, 0, 0.3449], ["Ti", "1b", "1/3", "2/3", 0.514], ["V", "1b", "1/3", "2/3", 0.8436], ["C", "1c", "2/3", "1/3", 0.4291], ["C", "1c", "2/3", "1/3", 0.9181], ["Sb", "1a", 0, 0, 0.6851], ["Sb", "1b", "1/3", "2/3", 0.1733]], "relaxed_in": "r²SCAN", "starting_structure": "a calculated one, made by putting other elements into a structure from the Materials Project or the Crystallography Open Database and relaxing it with the learned potential PET-OMat"}, "values": {"mean_charges_e": {"Ti": 1.51, "V": 1.23, "C": -2.02, "Sb": -0.85}, "charges_of_unlike_sites_e": {"C1": -2.1, "C2": -1.95, "Sb1": -0.81, "Sb2": -0.9}, "mean_basin_volumes_Å3": {"Ti": 9.6, "V": 9.6, "C": 13.6, "Sb": 25.4}}, "ground_state": {"method": "r²SCAN", "program": "our DFT code", "energy_above_hull_meV_per_atom": 32, "magnetic_order": "none"}, "run_times": {"this_property": ["Our DFT code, r²SCAN single point with Bader charges (8 atoms, 900 k-points): 40 s on 4 vCPUs (AMD EPYC)."]}}